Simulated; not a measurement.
{"formula": "BiGeTe3", "space_group": "P-31m", "property": "relaxed structure and formation energy", "method": {"name": "r²SCAN+rVV10", "program": "dft", "known_error": "On layered crystals in our tests, it missed measured formation enthalpies by 0.08 eV per atom and volumes by 1.9% on average. Its competing phases and elements may have used any of our builds. Put on one zero, their energies agreed within 0.13 meV per atom in nine of ten, but about one magnetic run in fifty ended in another state."}, "notes": ["The hull is built from a list of measured and predicted phases of these elements, in the same method. Most of those were relaxed by a learned potential and then loosely by DFT, which in a few left the potential's cell as it was.", "Without spin–orbit coupling, which lowers free atoms of Tl, Pb, Bi and Po, the cohesive energy is too high.", "The formation energy is relative to rhombohedral Bi, diamond Ge and trigonal Te.", "Our list of phases has no other structure of this formula, so none was compared.", "Without spin–orbit coupling, the gap in r²SCAN+rVV10 of a compound of Pb, Bi or Po can be far wider than the real one, as it is in PbTe and Bi₂Te₃.", "With spin–orbit coupling a gap in r²SCAN+rVV10 is usually too narrow, so it needn't be nearer the real one than the gap without."], "caution": "Some of these results are doubtful; see the notes after them.", "values": {"formation_energy_eV_per_atom": -0.189, "energy_above_hull_meV_per_atom": 0, "cohesive_energy_eV_per_atom": 3.01, "band_gap_eV": 0.49, "gap_is_direct": false, "least_direct_gap_eV": 0.53, "density_g_per_cm3": 6.48, "volume_Å3_per_atom": 34.04, "magnetic_order": "none", "formation_energy_with_spin_orbit_eV_per_atom": -0.147, "band_gap_with_spin_orbit_eV": 0.0, "states_at_fermi_level_with_spin_orbit_per_eV_per_atom": null, "dimensions_of_bonding": 2, "is_polar": false, "nearest_neighbours_Å": {"Ge–Ge": 2.41, "Ge–Te": 2.59, "Bi–Te": 3.17}, "neighbours": {"Bi": "6 Te at 3.17 Å [BiTe₆ octahedron, angles 84 to 96°]", "Ge": "1 Ge at 2.41 Å and 3 Te at 2.59 Å [GeTe₃, with angles of 111°]", "Te": "1 Ge at 2.59 Å and 2 Bi at 3.17 Å"}, "lowest_mixture_of_other_formulas": [{"formula": "Bi2Te3", "space_group": "R-3m", "share_of_atoms": 0.5, "formation_energy_eV_per_atom": -0.268, "structure_is_from": "the Materials Project"}, {"formula": "GeTe", "space_group": "R-3m", "share_of_atoms": 0.4, "formation_energy_eV_per_atom": -0.069, "structure_is_from": "Alexandria"}, {"formula": "Te", "share_of_atoms": 0.1}], "energy_above_that_mixture_meV_per_atom": -28}, "structure": {"cell": {"a": 7.359, "c": 7.258}, "sites": [["Bi", "2c", "1/3", "2/3", 0], ["Ge", "2e", 0, 0, 0.1661], ["Te", "6k", 0.3349, 0, 0.277]], "relaxed_in": "r²SCAN+rVV10", "before_relaxation": {"source": "a calculated one, made by putting other elements into a structure from the Materials Project or the Crystallography Open Database and relaxing it with the learned potential PET-OMat", "space_group": "P-31m", "cell": {"a": 7.394, "c": 8.239}, "sites": [["Bi", "2c", "1/3", "2/3", 0], ["Ge", "2e", 0, 0, 0.1484], ["Te", "6k", 0.3381, 0, 0.2471]]}}, "notes_on_the_results": {"notes": ["DFT reaches this structure both by itself and after a learned potential has taken the relaxation's first steps. No distortion of lower symmetry was looked for, except any that an order of spins or orbitals brings, so the crystal may be unstable against one.", "The values with spin–orbit coupling rest on a further run, with no atom moved. All the others leave it out. In our tests on four compounds of Pb, formation energies lay 0.12 eV per atom below measured enthalpies on average without the coupling, and 0.03 below with it. Its states at the Fermi level have no value with spin–orbit coupling, since the mesh of k-points doesn't resolve so few.", "With a gap as narrow as this crystal's, r²SCAN+rVV10 can put the wrong valley lowest, as it does in Ge.", "Through its 6 Te, Bi shares edges with 3 Bi, and corners with 6 Ge. Through its 3 Te, Ge shares corners with 6 Bi.", "The strongest bonds, judged by their lengths, form layers, and the shortest contact between those is Te–Te at 4.05 Å.", "The relaxed crystal is itself among the listed phases, one built by analogy with a form of SnGeTe₃.", "No moments survive from a start with parallel spins.", "The band gap is indirect, from A to a point near k = (0.34, 0.33, 0.07). The least direct gap lies at A. Here k is in the reciprocal axes of the conventional cell.", "With spin–orbit coupling it has no gap, as the valence and conduction bands touch."]}, "run_times": {"relaxation_and_ground_state": ["r²SCAN+rVV10 single point, 3 runs (10 atoms): from 9 s (3×3×3 k-mesh, spin-polarised) to 15 s (48 k-points, spin-polarised) on 4 vCPUs, summing to 33 s.", "r²SCAN+rVV10 relaxation, 4 runs (10 atoms): from 15 s (5×5×5 k-mesh, 2 steps) to 25 s (3×3×3 k-mesh, 7 steps) on 4 vCPUs, summing to 82 s.", "r²SCAN+rVV10 single point with band energies (10 atoms, 81 k-points, bands at 66 k-points): 10 s on 16 vCPUs (AMD EPYC).", "r²SCAN+rVV10 single point with band energies, 2 runs (10 atoms, 81 k-points): 15 s (bands at 21 k-points) and 18 s (bands at 22 k-points) on 4 vCPUs (AMD EPYC).", "r²SCAN+rVV10+SOC single point with band energies (10 atoms, 4×4×4 k-mesh, bands at 9 k-points): 13 s on 16 vCPUs (AMD EPYC).", "r²SCAN+rVV10+SOC single point with density of states (10 atoms, 4×4×4 k-mesh, 8×8×8 k-mesh for the density of states): 1.9 min on 16 vCPUs (AMD EPYC).", "Together these used 47 vCPU-minutes."]}}